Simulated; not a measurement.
{"formula": "Ti5WIr4", "space_group": "P4/mmm", "property": "electric field gradients and quadrupole couplings", "method": {"name": "r²SCAN", "program": "dft", "known_error": "These runs use's own PAW data, which differ from the ground state's."}, "notes": ["The gradients are for atoms at rest. Vzz is the tensor's principal value of largest size. A coupling is the size of eQVzz/h, for the isotope's tabulated quadrupole moment Q (Stone, IAEA, INDC(NDS)-0833, 2021). A site's number counts its element's sites in the structure's order.", "Spin–orbit coupling is left out, which can move the gradients at and beside W and Ir. In our tests it moved some heavy elements' by next to nothing, and Bi's in Bi₂Se₃ by over half.", "We haven't compared a gradient at W with measurement, so the known error doesn't cover it."], "caution": "Some of these results are doubtful; see the notes after them.", "values": {"sites": {"Ti1": {"Vzz_1e21_V_per_m2": 0.82, "asymmetry": 0.0, "isotope": "49Ti", "quadrupole_coupling_size_MHz": 4.93, "highest_NQR_line_MHz": 1.06}, "Ti2": {"Vzz_1e21_V_per_m2": 0.86, "asymmetry": 0.0, "isotope": "49Ti", "quadrupole_coupling_size_MHz": 5.11, "highest_NQR_line_MHz": 1.1}, "Ti3": {"Vzz_1e21_V_per_m2": 0.1, "asymmetry": 0.0, "isotope": "49Ti", "quadrupole_coupling_size_MHz": 0.619, "highest_NQR_line_MHz": 0.133}, "W": {"Vzz_1e21_V_per_m2": 23.7, "asymmetry": 0.0}, "Ir1": {"Vzz_1e21_V_per_m2": -12.0, "asymmetry": 0.0, "Vzz_axis": "along c (towards a neighbouring Ir)", "isotope": "191Ir", "quadrupole_coupling_size_MHz": 237, "highest_NQR_line_MHz": 118}, "Ir2": {"Vzz_1e21_V_per_m2": -18.1, "asymmetry": 0.0, "Vzz_axis": "along c", "isotope": "191Ir", "quadrupole_coupling_size_MHz": 357, "highest_NQR_line_MHz": 179}}}, "structure": {"cell": {"a": 3.149, "c": 15.199}, "sites": [["Ti", "1a", 0, 0, 0], ["Ti", "2g", 0, 0, 0.1985], ["Ti", "2g", 0, 0, 0.4001], ["W", "1d", 0.5, 0.5, 0.5], ["Ir", "2h", 0.5, 0.5, 0.0976], ["Ir", "2h", 0.5, 0.5, 0.2935]], "relaxed_in": "r²SCAN", "starting_structure": "a calculated one from the Alexandria database"}, "ground_state": {"method": "r²SCAN", "program": "dft", "energy_above_hull_meV_per_atom": 78, "magnetic_order": "none"}, "notes_on_the_results": {"notes": ["By Löwdin's projections in the DFT code, Ir1's d orbitals hold 8.02 electrons, and dxy + dx²−y² − (dxz + dyz)/2 − dz² is +0.06, with z along the axis of Vzz; Ir2's d orbitals hold 8.02 electrons, and dxy + dx²−y² − (dxz + dyz)/2 − dz² is +0.04, with z along the axis of Vzz. These counts move charge from anions to cations, so they compare only between sites with like neighbours, and to about 0.03 electron. A positive imbalance makes Vzz more positive, but uneven p orbitals, which aren't counted, often outweigh it.", "The gradient at Ir1 and Ir2 is less sure than the known error says.", "At Ti1, Ti2, Ti3 and W, a coarser mesh of k-points may change the gradient by up to a quarter, or by 0.04 × 10²¹ V/m² where it is small."]}, "run_times": {"this_property": ["r²SCAN single point with electric field gradients (10 atoms, 2,592 k-points): 43 s on 4 vCPUs (Intel Xeon).", "r²SCAN single point with electric field gradients on a coarser k-mesh as a check (10 atoms, 1,176 k-points): 59 s on 4 vCPUs (Intel Xeon).", "r²SCAN single point (10 atoms, 576 k-points): 26 s on 4 vCPUs (Intel Xeon).", "Together these used 8.5 vCPU-minutes."]}}